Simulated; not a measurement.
{"formula": "C8H5NO3", "space_group": "P2_1/c", "property": "relaxed structure and formation energy", "method": {"name": "r²SCAN+rVV10", "program": "dft", "known_error": "On molecular and organic crystals with hydrogen in our tests, none with a Hubbard U, it put 14 formation energies 0.1 eV per atom below their measured enthalpies, and made volumes 5% too small, on average. Its competing phases and elements may have used any of our builds. Put on one zero, their energies agreed within 0.13 meV per atom in nine of ten, but about one magnetic run in fifty ended in another state."}, "notes": ["The hull is built from a list of measured and predicted phases of these elements, in the same method. Most of those were relaxed by a learned potential and then loosely by DFT, which in a few left the potential's cell as it was.", "The formation energy leaves out zero-point energy, which matters with so much hydrogen.", "The cohesive energy is relative to free atoms, and not to free molecules.", "An organic compound can lie far above the hull and still keep, since its bonds change only over high barriers.", "The groups are judged by their atoms' distances, and leave out bonds to metals.", "A label such as C1 counts that element's sites, in the structure's order.", "The formation energy is relative to graphite, H₂ molecules, O₂ molecules and N₂ molecules.", "Our list of phases has no other structure of this formula, so none was compared.", "In a crystal of molecules, the gap in r²SCAN+rVV10 was typically 35 to 45% narrower than by G₀W₀ in our tests."], "values": {"formation_energy_eV_per_atom": -0.126, "energy_above_hull_meV_per_atom": 441, "cohesive_energy_eV_per_atom": 5.23, "band_gap_eV": 2.03, "gap_is_direct": true, "least_direct_gap_eV": 2.03, "density_g_per_cm3": 1.6, "volume_Å3_per_atom": 9.97, "magnetic_order": "none", "covalent_groups_of_non_metals_per_formula_unit": {"C8H5NO3": 1}, "dimensions_of_bonding": 0, "is_polar": false, "nearest_neighbours_Å": {"C–H": 1.08, "C–O": 1.22, "C–N": 1.32}, "neighbours": {"C1": "1 H at 1.10 Å, 1 O at 1.22 Å and 1 C at 1.47 Å (O–C–C 122°)", "C2": "1 N at 1.32 Å and 2 C at 1.41 and 1.47 Å", "C3, C5 and C7": "1 H at 1.08 Å and 2 C at 1.36 to 1.42 Å (C–C–C 103 to 107°)", "C4 and C6": "1 O at 1.36 to 1.37 Å and 2 C at 1.37 to 1.42 Å", "C8": "1 H at 1.08 Å, 1 C at 1.36 Å and 1 O at 1.36 Å (C–C–O 111°)", "H1, H2, H3, H4 and H5": "1 C at 1.08 to 1.10 Å", "O1": "1 C at 1.22 Å", "O2": "1 C at 1.36 Å and 1 N at 1.39 Å (C–O–N 109°)", "O3": "2 C at 1.36 and 1.37 Å (106° apart)", "N": "1 C at 1.32 Å and 1 O at 1.39 Å (C–N–O 105°)"}, "lowest_mixture_of_other_formulas": [{"formula": "NH4HCO3", "space_group": "Pccn", "share_of_atoms": 0.588, "formation_energy_eV_per_atom": -0.965, "structure_is_from": "the Materials Project"}, {"formula": "C", "share_of_atoms": 0.412}], "energy_above_that_mixture_meV_per_atom": 441}, "structure": {"cell": {"a": 8.072, "b": 7.903, "c": 10.705, "beta": 97.04}, "sites": [["C", "4e", 0.0567, 0.0757, 0.1827], ["C", "4e", 0.1418, 0.1706, 0.0914], ["C", "4e", 0.1581, 0.1529, 0.58], ["C", "4e", 0.2509, 0.1361, 0.4822], ["C", "4e", 0.2964, 0.6784, 0.9507], ["C", "4e", 0.3104, 0.5101, 0.924], ["C", "4e", 0.3751, 0.7333, 0.359], ["C", "4e", 0.4316, 0.6476, 0.7829], ["H", "4e", 0.0642, 0.5636, 0.6776], ["H", "4e", 0.1099, 0.0538, 0.6351], ["H", "4e", 0.2365, 0.7318, 0.0264], ["H", "4e", 0.3865, 0.5982, 0.3508], ["H", "4e", 0.4982, 0.6542, 0.7018], ["O", "4e", 0.0158, 0.6465, 0.2391], ["O", "4e", 0.2861, 0.209, 0.9377], ["O", "4e", 0.3932, 0.0106, 0.3211], ["N", "4e", 0.2172, 0.0859, 0.008]], "relaxed_in": "r²SCAN+rVV10", "before_relaxation": {"source": "a measured one from the Crystallography Open Database", "space_group": "P2_1/c", "cell": {"a": 8.163, "b": 7.965, "c": 11.05, "beta": 95.23}, "sites": [["C", "4e", 0.0597, 0.0752, 0.1823], ["C", "4e", 0.1446, 0.1698, 0.0915], ["C", "4e", 0.1603, 0.1548, 0.5792], ["C", "4e", 0.2512, 0.1381, 0.483], ["C", "4e", 0.2979, 0.6735, 0.9502], ["C", "4e", 0.3105, 0.508, 0.9243], ["C", "4e", 0.3762, 0.739, 0.3591], ["C", "4e", 0.4306, 0.6438, 0.7847], ["H", "4e", 0.0602, 0.544, 0.6796], ["H", "4e", 0.1175, 0.0688, 0.6269], ["H", "4e", 0.2469, 0.7216, 0.0159], ["H", "4e", 0.3879, 0.6209, 0.3522], ["H", "4e", 0.488, 0.6673, 0.7156], ["O", "4e", 0.0106, 0.6453, 0.24], ["O", "4e", 0.2881, 0.2078, 0.9392], ["O", "4e", 0.3919, 0.0146, 0.3222], ["N", "4e", 0.219, 0.0852, 0.01]]}}, "measured": ["Measured at 120 K: a = 8.163 Å, b = 7.965 Å, c = 11.050 Å and β = 95.23° (Crystal Structure Report Archive 371, 2007; COD 1519836). The relaxed volume is 5.3% smaller. In the measured cell, the relaxed fractional coordinates put every atom but H within 0.05 Å of its measured place, and every H within 0.21 Å. A measured place of H is often rough, above all where it was found with X-rays, which hardly see H and put it too near the atom that it is bonded to."], "notes_on_the_results": {"notes": ["DFT reaches this structure both by itself and after a learned potential has taken the relaxation's first steps. No distortion of lower symmetry was looked for, except any that an order of spins or orbitals brings, so the crystal may be unstable against one.", "Its volume ends 5% smaller than in the measured structure from which it began. The calculation leaves out thermal and zero-point expansion.", "The strongest bonds, judged by their lengths, form separate C₈H₅O₃N groups, and the shortest contact between those is H–O at 2.13 Å. Between atoms other than H it is C–O at 2.97 Å.", "No moments survive from a start with parallel spins.", "The band gap is direct, at the zone-boundary point k = (0.5, 0, 0). The conduction bands are as low at a point near k = (0.03, 0.41, 0), to within 0.01 eV. Here k is in the reciprocal axes of the conventional cell."]}, "run_times": {"relaxation_and_ground_state": ["The learned potential PET-MAD, first guess at the structure, which DFT may not use (68 atoms): 30 s on 4 vCPUs (Intel Xeon).", "r²SCAN+rVV10 single point, 2 runs (68 atoms, 18 k-points, spin-polarised): 12 to 15 s each on 16 vCPUs (AMD EPYC).", "r²SCAN+rVV10 relaxation, 5 runs (68 atoms): from 9 s (18 k-points, 2 steps) to 31 s (18 k-points, 17 steps) on 16 vCPUs (AMD EPYC), summing to 98 s.", "r²SCAN+rVV10 single point with band energies, 3 runs (68 atoms, 18 k-points): from 18 s (bands at 46 k-points) to 73 s (bands at 35 k-points) on 16 vCPUs, summing to 2.0 min.", "Together these used 67 vCPU-minutes."]}}